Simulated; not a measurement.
{"reaction": "BCl2(NiPr2) → BCl2(NHiPr) + propene", "what": "Loss of an alkene from NiPr2 in dichloro(diisopropylamino)borane, in the gas", "ligands": {"NiPr2": "diisopropylamido", "NHiPr": "isopropylamido"}, "about": "Each species is calculated as one uncharged molecule in vacuum, in its lowest form found, whatever its form in a real solid, liquid or vapour. Molecules are chosen to fill series, and some have never been made.", "series": ["Loss of an alkene from NiPr2 in MCl2(NiPr2), in the gas", "Loss of an alkene from X in BCl2X, in the gas", "Loss of an alkene from NiPr2 in B(NiPr2)Z2, in the gas"], "method": {"program": "The DFT code, in Gaussian basis sets, with all electrons and scalar relativity (X2C).", "structures": "Shapes, conformers and spins were searched with the learned potential OrbMol-v2. The lowest few of each spin were then relaxed in PBE0-D3(BJ), which also gave the harmonic vibrations. That used x2c-TZVPPall on C and H, and the energies' basis on other atoms.", "energies": "Single points on those structures, each with a search for lower electronic states, in x2c-TZVPPall (quadruple zeta from K on) with added diffuse functions, and with no counterpoise correction. Open shells are unrestricted, and so is a singlet where that lowers it. Each species has the spin that is lowest in ωB97M-V, which is the main method. ωB97M(2) is a double hybrid.", "CCSD(T)": "On restricted Hartree–Fock orbitals, in x2c-TZVPPall, plus MP2's change on going to x2c-QZVPPall with added diffuse functions. Hf to Hg instead have cc-pwCVTZ-PP and cc-pwCVQZ-PP, with core potentials. The valence is correlated, with any shells just under it, and the rest is frozen. It isn't extrapolated to a complete basis.", "thermal_terms": "An ideal gas at 1 bar, of rigid rotors with PBE0-D3(BJ)'s unscaled harmonic vibrations. The entropy of modes under about 100 cm⁻¹ is damped by Grimme's formula. Only one conformer counts, so entropies and free energies of floppy molecules are rough. All the methods share these terms, and the spin–orbit shift.", "charges_and_bond_orders": "Intrinsic charges and spin populations come from the DFT code's own form of intrinsic atomic orbitals, and bond orders are Wiberg–Mayer indices in similar orbitals.", "spin_orbit_coupling": "Only degenerate radicals' first-order lowering is counted, from their PBE0 orbitals, or for a free atom from the DFT code's built-in PBE atom."}, "check_against_measurements": "This kind of step is unchecked, as the check had no such case. On 16 measured enthalpies of reductive elimination (of H2, CH4, SiH4 or a halogen, mostly from groups 13 and 14), ωB97M-V is off by a mean of 11 kJ/mol (3.7%), and passes the marks that were set beforehand.", "check_of_the_search": "Of 139 random reactions that were searched again, with 2.5 times the effort and other random starts, 0 of 263 species and 2 of 32 saddles came out over 4 kJ/mol lower. The largest fall in a barrier was 41 kJ/mol (13%). The reaction enthalpies moved by a mean of 0.1 kJ/mol (0.04%). That leaves out 1 whose repeat hadn't ended.", "products_less_reactants": {"enthalpy_at_298_K_kJ_per_mol": {"ωB97M-V": 56.3, "PBE0-D3(BJ)": 63.0, "r²SCAN-D4": 54.2, "ωB97M(2)": 59.3, "CCSD(T)": 56.9}, "agreement": "The 5 values agree on its sign. They span 9 kJ/mol, or 16% of ωB97M-V's.", "its_parts_kJ_per_mol": {"ωB97M-V electronic energy": 66.8, "spin–orbit shift": 0.0, "PBE0-D3(BJ) zero-point energy": -13.3, "heating to 298 K": 2.8}, "PBE0-D3(BJ)_entropy_at_298_K_J_per_mol_K": 198, "ωB97M-V_Gibbs_energy_at_1_bar_kJ_per_mol": {"298 K": -3, "500 K": -43, "700 K": -83}, "D3(BJ)_dispersion's_part_of_PBE0's_value_kJ_per_mol": 22.1}, "barrier": {"path": "One step, in the reactant's spin, in which a hydrogen moves from the alkyl group's second carbon to the ligand's donor atom, whose bond to that group breaks. No other mechanism was searched, and one may be faster.", "search": "It's the lowest found in 32 tries with the learned potential OrbMol-v2, refined in PBE0-D3(BJ). Only the potential's own saddle, which lies close by, was followed downhill to both sides.", "check_against_measurements": "This kind of step is unchecked, as the check had no such case. A check on 9 measured activation energies (of β-hydride elimination from alkyls of B, Al and Ga, and of the decay of SiH4, Si2H6 and GeH4) missed its marks, as only 5 gave a saddle in PBE0. With ωB97M-V added for such saddles, 9 of the same cases give one, and ωB97M-V is off by a mean of 10 kJ/mol (6.3%), and most on Si2H6, whose saddle lies under its products. Its changes between like molecules are 83% off, and too few are clear for a verdict.", "from_the_separate_reactants_to_the_saddle_without_tunnelling": {"enthalpy_at_298_K_kJ_per_mol": {"ωB97M-V": 311.4, "PBE0-D3(BJ)": 302.2, "r²SCAN-D4": 283.5, "ωB97M(2)": 316.8, "CCSD(T)": 319.3}, "agreement": "The 5 values agree on its sign. They span 36 kJ/mol, or 12% of ωB97M-V's.", "its_parts_kJ_per_mol": {"ωB97M-V electronic energy": 334.9, "spin–orbit shift": 0.0, "PBE0-D3(BJ) zero-point energy": -25.2, "heating to 298 K": 1.8}, "PBE0-D3(BJ)_entropy_at_298_K_J_per_mol_K": 21, "ωB97M-V_Gibbs_energy_at_1_bar_kJ_per_mol": {"298 K": 305, "500 K": 301, "700 K": 298}, "D3(BJ)_dispersion's_part_of_PBE0's_value_kJ_per_mol": 1.1}, "saddle_in_PBE0-D3(BJ)": {"imaginary_wavenumber_cm⁻¹": 1702, "breaking": [{"bond": "C–H", "length_Å": 1.261, "order": 0.5}, {"bond": "N–C", "length_Å": 2.293, "order": 0.24}], "forming": [{"bond": "N–H", "length_Å": 1.563, "order": 0.2}], "moving_hydrogen's_intrinsic_charge_e": 0.32, "centre's_intrinsic_charge_e": 0.2, "atoms_Å": "B 0.000 0.000 0.000; Cl 1.638 -0.481 -0.591; Cl -0.456 1.657 -0.495; C -3.113 -0.498 0.211; C -2.058 -0.683 1.295; C -2.113 0.444 2.321; N -0.727 -0.880 0.760; C -0.023 -3.056 0.599; C -1.311 -3.759 0.516; C 0.712 -2.927 1.787; H -2.964 0.445 -0.315; H -3.065 -1.303 -0.525; H -4.115 -0.495 0.646; H -2.317 -1.603 1.843; H -1.367 0.286 3.102; H -1.917 1.409 1.853; H -3.099 0.482 2.790; H 0.450 -2.761 -0.329; H -1.960 -3.353 -0.256; H -1.830 -3.789 1.473; H -1.070 -4.796 0.243; H 0.175 -1.794 1.652; H 1.779 -2.753 1.713; H 0.343 -3.422 2.677"}}, "rates": {"method": "Transition-state theory for this one path, with no tunnelling or recrossing. It's capped where the step or its reverse would outrun the collisions of hard spheres 5 Å across. It's the forward rate alone, in the high-pressure limit, so a small molecule at a reactor's pressure can be far slower, and a surface far faster. The rates aren't checked against measurements, and an error of 10 kJ/mol changes one 8-fold at 300 °C. The methods share their entropies, whose error can be tenfold too, and isn't in the spread.", "200 °C": {"log10_of_the_rate_per_s": {"ωB97M-V": -20.3, "PBE0-D3(BJ)": -19.3, "r²SCAN-D4": -17.3, "ωB97M(2)": -20.9, "CCSD(T)": -21.2}, "spread_across_methods_in_powers_of_ten": 4.0, "in_ωB97M-V": {"set_by": "the saddle", "ΔH_kJ_per_mol": 313, "log10_of_the_prefactor_of_exp(−ΔH/RT)_per_s": 14.2}}, "300 °C": {"log10_of_the_rate_per_s": {"ωB97M-V": -14.3, "PBE0-D3(BJ)": -13.4, "r²SCAN-D4": -11.7, "ωB97M(2)": -14.8, "CCSD(T)": -15.0}, "spread_across_methods_in_powers_of_ten": 3.3, "in_ωB97M-V": {"set_by": "the saddle", "ΔH_kJ_per_mol": 313, "log10_of_the_prefactor_of_exp(−ΔH/RT)_per_s": 14.3}}, "400 °C": {"log10_of_the_rate_per_s": {"ωB97M-V": -10.0, "PBE0-D3(BJ)": -9.3, "r²SCAN-D4": -7.8, "ωB97M(2)": -10.4, "CCSD(T)": -10.6}, "spread_across_methods_in_powers_of_ten": 2.8, "in_ωB97M-V": {"set_by": "the saddle", "ΔH_kJ_per_mol": 313, "log10_of_the_prefactor_of_exp(−ΔH/RT)_per_s": 14.3}}}, "species": [{"species": "BCl2(NiPr2)", "name": "dichloro(diisopropylamino)borane", "formula": "C6H14BCl2N", "spin": "singlet", "starts_relaxed": {"by the learned potential": 32, "by DFT, until clearly higher": 1}, "in_PBE0-D3(BJ)": {"bonds_to_the_centre": [{"ligand": "Cl", "count": 2, "distances_Å": {"B–Cl": 1.777}, "bond_order": 1.1, "relaxed_force_constant_N_per_m": 309, "ligand's_intrinsic_charge_e": -0.12}, {"ligand": "NiPr2", "count": 1, "distances_Å": {"B–N": 1.388}, "bond_order": 1.35, "relaxed_force_constant_N_per_m": 657, "ligand's_intrinsic_charge_e": 0.03}], "angles_degrees": {"Cl–B–Cl": [114], "Cl–B–N": [122, 124]}, "centre's_charge_e": {"intrinsic": 0.2, "Bader": 2.11}, "dipole_moment_D": 3.36, "highest_filled_level_eV": -7.4, "orbital_gap_eV": 7.1, "zero_point_energy_kJ_per_mol": 534.7, "entropy_at_298_K_J_per_mol_K": 454, "strongest_harmonic_infrared_bands_[cm⁻¹,km/mol]": [[929, 117], [1179, 107], [1358, 172], [1520, 130], [3134, 80]], "atoms_Å": "B 0.000 0.000 0.000; Cl 1.480 -0.462 -0.867; Cl -0.545 1.655 -0.328; C -3.081 -0.290 0.686; C -1.893 -0.548 1.600; C -1.689 0.553 2.629; N -0.659 -0.873 0.855; C -0.155 -2.237 1.086; C -1.137 -3.292 0.599; C 0.253 -2.452 2.536; H -2.961 0.630 0.117; H -3.214 -1.114 -0.016; H -3.990 -0.201 1.285; H -2.128 -1.453 2.161; H -0.849 0.318 3.284; H -1.498 1.516 2.158; H -2.585 0.649 3.245; H 0.744 -2.330 0.481; H -1.378 -3.138 -0.454; H -2.069 -3.288 1.169; H -0.694 -4.283 0.706; H -0.596 -2.398 3.220; H 0.989 -1.708 2.844; H 0.700 -3.441 2.649"}}, {"species": "BCl2(NHiPr)", "name": "dichloro(isopropylamino)borane", "formula": "C3H8BCl2N", "spin": "singlet", "starts_relaxed": {"by the learned potential": 32, "by DFT, until clearly higher": 1}, "in_PBE0-D3(BJ)": {"bonds_to_the_centre": [{"ligand": "Cl", "count": 2, "distances_Å": {"B–Cl": 1.764}, "bond_order": 1.11, "relaxed_force_constant_N_per_m": 329, "ligand's_intrinsic_charge_e": -0.12}, {"ligand": "NHiPr", "count": 1, "distances_Å": {"B–N": 1.382}, "bond_order": 1.34, "relaxed_force_constant_N_per_m": 689, "ligand's_intrinsic_charge_e": 0.01}], "angles_degrees": {"Cl–B–Cl": [119], "Cl–B–N": [120, 122]}, "centre's_charge_e": {"intrinsic": 0.23, "Bader": 2.13}, "dipole_moment_D": 3.21, "highest_filled_level_eV": -7.87, "orbital_gap_eV": 7.53, "zero_point_energy_kJ_per_mol": 312.1, "entropy_at_298_K_J_per_mol_K": 387, "strongest_harmonic_infrared_bands_[cm⁻¹,km/mol]": [[658, 76], [945, 223], [1180, 61], [1310, 67], [1540, 318]], "atoms_Å": "B 0.000 0.000 0.000; Cl 1.137 -0.802 1.085; Cl -1.727 -0.096 0.363; C 2.119 2.384 -1.597; C 1.777 0.903 -1.604; C 1.944 0.290 -2.985; N 0.422 0.694 -1.117; H 1.455 2.938 -2.267; H 2.017 2.801 -0.595; H 3.143 2.544 -1.936; H 2.437 0.386 -0.907; H 1.719 -0.776 -2.967; H 1.274 0.769 -3.705; H 2.966 0.423 -3.344; H -0.292 1.124 -1.686"}}, {"species": "propene", "name": "propene", "formula": "C3H6", "smiles": "C=CC", "spin": "singlet"}], "run_times": ["search over shapes, conformers and spins, with the learned potential OrbMol-v2, 3 runs (9 to 24 atoms): 18 to 254 s each on 4 vCPUs (AMD EPYC).", "PBE0-D3(BJ) relaxations and vibrations, in the DFT code, 2 runs (15 to 24 atoms): 106 to 264 s each on 8 vCPUs (AMD EPYC).", "single points in four functionals, with PBE0's charges and bond orders, in the DFT code, 3 runs (15 to 24 atoms): 60 to 203 s each on 8 vCPUs (AMD EPYC).", "PBE0-D3(BJ) relaxations and vibrations, in the DFT code (9 atoms): 12 s on 4 vCPUs (AMD EPYC).", "single points in four functionals, with PBE0's charges and bond orders, in the DFT code (9 atoms): 27 s on 4 vCPUs (AMD EPYC).", "CCSD(T) in a triple-zeta basis, and MP2 in a quadruple-zeta one, in the DFT code, 2 runs (24 atoms): 857 to 999 s each on 32 vCPUs (Intel Xeon).", "CCSD(T) in a triple-zeta basis, and MP2 in a quadruple-zeta one, in the DFT code (15 atoms): 124 s on 16 vCPUs (AMD EPYC).", "CCSD(T) in a triple-zeta basis, and MP2 in a quadruple-zeta one, in the DFT code (9 atoms): 7 s on 8 vCPUs (AMD EPYC).", "search for the saddle point, with the learned potential OrbMol-v2 (24 atoms): 533 s on 4 vCPUs (AMD EPYC).", "PBE0-D3(BJ) saddle search and vibrations, in the DFT code (24 atoms): 223 s on 8 vCPUs (AMD EPYC)."]}